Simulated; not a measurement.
{"formula": "Cs3AlGe2O7", "space_group": "C2/c", "property": "lattice thermal conductivity", "of": {"temperature_K": 600}, "method": {"name": "the phonons' Boltzmann equation with three-phonon, four-phonon and isotope scattering, and wave-like tunnelling between branches, on forces from r²SCAN", "program": "The DFT code, phono3py 4.13 and FourPhonon 1.3, with our own scripts for the force constants", "known_error": "In our tests near 300 K, some in PBEsol, crystals that were too anharmonic for this method or had imaginary modes came out at 0.3 to 4 times the measured value."}, "notes": ["An element's sites are numbered in the order in which the structure lists them.", "Wavevectors q are in the reciprocal axes of the conventional cell. After ≡ comes the shortest equivalent one.", "The remaining notes are on the crystal's structure and ground state.", "The gap in r²SCAN is typically 20 to 30% too narrow, by our tests."], "caution": "Some of these results are doubtful; see the notes after them.", "structure": {"cell": {"a": 9.684, "b": 17.272, "c": 7.657, "beta": 126.72}, "sites": [["Cs", "4e", 0, 0.0125, 0.25], ["Cs", "8f", 0.2112, 0.1956, 0.7307], ["Al", "4e", 0, 0.4415, 0.25], ["Ge", "8f", 0.1618, 0.4009, 0.7388], ["O", "4e", 0, 0.6444, 0.25], ["O", "8f", 0.1005, 0.3788, 0.476], ["O", "8f", 0.1403, 0.1361, 0.0607], ["O", "8f", 0.158, 0.4979, 0.2661]], "relaxed_in": "r²SCAN", "starting_structure": "a measured one from the Crystallography Open Database"}, "values": {"conductivity_W_per_m_K": null}, "ground_state": {"method": "r²SCAN", "program": "dft", "energy_above_hull_meV_per_atom": 0, "magnetic_order": "none"}, "notes_on_the_results": {"notes": ["The conductivity isn't settled, since at 600 K the calculated widths of its phonons are on average 9.3% of their frequencies, and we trust this perturbation theory only up to 8%. Without four-phonon scattering, whose calculated rates are unsure once they are so high, the mean width would be 5.2%. The fitted force constants give no imaginary phonon.", "The solution itself came to 0.69 W/(m K), as a mean over directions. That and the figures below may be far off, and count as no values. In our tests, crystals that were too anharmonic mostly came out at 0.4 to 0.9 times their measured conductivities, but CuI at 4 times. The force constants were fitted to the forces in 70 randomly displaced supercells, with Born charges found by perturbation theory with r²SCAN.", "By direction, the solution came to 0.71 W/(m K) along a, 0.44 along b and 1.01 along c, and its principal values are 0.44, 0.61 and 1.01. The lowest lies along b.", "The heat capacity is 1.93 MJ/(m³ K). In displacements as large as classical thermal motion's, the cubic forces are 24% of the harmonic ones. The strongest bonds set that figure, which says little of a loosely held atom. Over all the modes, most of which carry little heat, the phonons' widths are on average 9.3% of their frequencies, and would be 5.2% without four-phonon scattering. Four-phonon collisions make 26% of the scattering of those that carry the heat.", "Half of the heat is carried by phonons below 33 cm⁻¹, and nine tenths below 375, in a spectrum that reaches 910 and whose widest gap runs from 632 to 746. Half is carried by free paths of over 5.0 nm, in modes that hold 0.85% of the heat capacity. Half is carried by phonons that are faster than 1.7 km/s, and half by those that live longer than 3.2 ps. These medians follow whichever modes still carry the heat, so more scattering can raise them. Those figures are of the mean over directions. In the worst one, half of the heat is carried by modes that hold 0.19% of the heat capacity, and the carriers' velocities have a median component that way of 1.1 km/s, and their lifetimes a median of 6.0 ps. In the best, those are 1.7%, 1.5 km/s and 0.90 ps.", "By frequency, in steps of 100 cm⁻¹ from zero, the shares of the heat are 70, 6, 5, 12, 1 and 2%, with 4% above 600. By branch, counted from the lowest at each wavevector, the first 6 carry 20, 19, 20, 1, 1 and 1%, and the other 72 together 39%.", "These are the 8 modes with the largest shares of the heat on this mesh of 210 wavevectors, each with its number of equivalent wavevectors, its frequency, speed and lifetime, and their joint share: branch 3 at q = (0, 1/3, 1/7), ×4, 35 cm⁻¹, 3.5 km/s, 3.9 ps, 3.2%; branch 3 at q = (1/5, 0, −1/7), ×2, 25 cm⁻¹, 3.2 km/s, 7.8 ps, 3.2%; branch 3 at q = (0, 0, 1/7), ×2, 32 cm⁻¹, 3.8 km/s, 5.3 ps, 3.2%; branch 3 at q = (0, 1/3, 0), ×2, 20 cm⁻¹, 3.0 km/s, 9.6 ps, 3.0%; branch 3 at q = (1/5, 1/3, −1/7), ×4, 29 cm⁻¹, 2.7 km/s, 5.2 ps, 2.5%; branch 3 at q = (1/5, 1/3, 0), ×4, 37 cm⁻¹, 3.2 km/s, 3.3 ps, 2.3%; branch 3 at q = (1/5, 0, 0), ×2, 32 cm⁻¹, 3.5 km/s, 3.6 ps, 1.9%; branch 2 at q = (1/5, 1/3, −1/7), ×4, 20 cm⁻¹, 2.1 km/s, 6.4 ps, 1.8%. The modes nearest Γ also stand for the longer waves that the mesh misses, so their shares, and those of the lowest frequencies, depend on the mesh. The four-phonon rates are sampled at random, so the lifetime and share of a mode that is scattered mostly that way can be far off.", "It would be 22% higher without four-phonon scattering, the same with one isotope of each element, and the same by relaxation times, which treat every collision as resisting the flow. Tunnelling between modes gives 48% of it, or 0.33 W/(m K), which is left out of the shares of the heat above. Our own correction for the longest sound waves, which phono3py's mesh samples poorly, gives 8% of the conductivity. In grains of 100 nm, whose walls scatter every phonon, it is 0.66 W/(m K), or 96% as much. That includes 0.33 W/(m K) of tunnelling, which was calculated again with the walls' scattering added to the modes' widths. Of the heat in those grains, tunnelling aside, half is carried below 35 cm⁻¹ and nine tenths below 377, and the lowest three branches carry 55%. With tunnelling, the conductivity within such a grain is 0.68 W/(m K) along a, 0.42 along b and 0.97 along c. Tunnelling isn't calculated again for the mean values without four-phonon scattering and with one isotope of each element, but is held at 0.33 W/(m K).", "By the fitted force constants, the lowest optical mode at Γ is 36 cm⁻¹, with 58% of its kinetic energy on Cs (55% on Cs2), 25% on O (12% on O2) and 14% on Ge; and the lowest mode of the waves that double the cell, at the zone-boundary point q = (1, 0, 0) ≡ (0, 1, 0), is 16 cm⁻¹, moving the atoms mostly along a, with 53% of its kinetic energy on Cs (27% on Cs1 and 26% on Cs2), 25% on Ge and 18% on O. Under 40 cm⁻¹ the fit can be off by tens of cm⁻¹, and can hide a weak instability. A mode can be low because its atoms are heavy, so these shares needn't show which atom is held most loosely.", "At 600 K its phonons are strongly damped. Heat then also shifts their frequencies, which is left out, and can change the value by a third or more.", "A separate calculation of its harmonic spectrum, by frozen waves, found no imaginary mode at its own wavevectors."]}, "run_times": {"this_property": ["Drawing of randomly displaced supercells: 3 s on 4 vCPUs (AMD EPYC).", "r²SCAN single point, 72 runs: from 8 s (130 atoms, 1 k-point) to 35 s (130 atoms, 4 k-points) on 16 vCPUs (AMD EPYC), summing to 22 min.", "r²SCAN single point, 2 runs (104 atoms, 1 k-point): 23 to 34 s each on 4 vCPUs.", "r²SCAN DFPT permittivity and Born charges with their ground state (26 atoms, 3×3×3 k-mesh, further k-points of its own for the field's response): 22 s on 16 vCPUs (AMD EPYC).", "phono3py and FourPhonon, phonon Boltzmann transport with three-phonon scattering and randomly sampled four-phonon processes, after a fit of force constants to given forces (26 atoms, 210 three-phonon q-points): 5.8 min on 16 vCPUs (AMD EPYC).", "Together these used 7.6 vCPU-hours."]}}